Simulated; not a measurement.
{"step": "Al(acac)* → Al* + acac*", "abbreviations": {"acac": "acetylacetonate, C5H7O2"}, "face": "Ni(111)", "about": "Part of a network of reactions for the thermal atomic layer deposition of Ni on itself. The slab was cut from the crystal at rev-vdW-DF2's lattice (a = 3.497 Å), and is 6.1 Å thick, with its lowest 50% of atoms held. It's a magnet in rev-vdW-DF2, with up to 0.7 μB on an atom, and the learned potentials that proposed its structures take no spin. In rev-vdW-DF2's tests of this slab with Cl, CO and an adatom, a finer k-mesh than the energies' moved an energy of adsorption by up to 0.01 eV (0.8%), a wider cell (where the site was the same) by 0.007 eV (0.4%), and more held layers by 0.01 eV (0.6%), where the percentages are of those energies' mean size. r²SCAN+rVV10 makes the clean slab a stronger magnet than rev-vdW-DF2 does (0.81 μB an atom against 0.65), and can stand apart on it: counted from CH₄ and H₂, it puts a C atom 0.48 eV higher, against at most 0.13 on the pure metals without spin.", "method": "Plane-wave PAW DFT in our DFT code. rev-vdW-DF2 made the structures and vibrations, from starts that learned potentials proposed, and r²SCAN+rVV10, optB88-vdW and RPBE are single points on those structures. optB88-vdW is close kin to rev-vdW-DF2, so their agreement shows little, and RPBE has no dispersion, so it binds large fragments too weakly. A star marks what is adsorbed. Each fragment is alone in its cell on a clean face, where a film that grows is crowded and rough. Energies are electronic, with no zero-point energy unless they say so. The slab is Ni64, with its lowest 32 atoms held, in a cell of 0.85 nm² by 22.5 Å, with a dipole correction. Its k-mesh is 2×2 shifted for structures and 3×3 shifted for energies, which are extrapolated from a Gaussian smearing of 0.2 eV. Each energy had a search for lower electronic states. rev-vdW-DF2's also tested for a magnet, and the other methods have spin only where it found one. Wavenumbers are with the slab held still, so by the reduced mass the stretch of a bond to one of its atoms is too low, by up to about half where that atom is much the lighter. Reactants and products are each at their lowest found, and apart, from runs that aren't among those timed here. Atoms count as bonded within 1.22 times the sum of their covalent radii plus 0.1 Å, and hollows of different stacking aren't told apart.", "search": "The learned potential PET-MAD began 32 scans, and refined the lowest, which it also tried at 24 other places. Another learned potential climbed from 32 copies of the lowest tops. DFT tried 3 of the lowest paths, and a lower one may exist. Moves between sites and conformers are taken to be faster than the step. One calculator jumped between all these structures, which is the likely cause of any warning on its trajectory's energy.", "known_errors": ["Against 15 barriers of small molecules on Ru, Rh, Ir and NiAl, derived from measurements (three are those of functionals that match molecular beams, one of them RPBE), the mean absolute error was 0.41 eV (46% of the mean size) in rev-vdW-DF2, 0.50 (55%) in r²SCAN+rVV10, 0.35 (39%) in optB88-vdW and 0.16 (18%) in RPBE. On average rev-vdW-DF2 put the 7 from the gas 0.56 eV (77%) too low, the 5 splittings on the surface 0.29 eV (31%) too low and the 3 recombinations 0.28 eV (22%) too high. In rev-vdW-DF2, 29 differences between them of over 0.2 eV (0.87 on average) were 58% off, and 86% had the right sign. So rev-vdW-DF2 missed our pass mark (0.2 eV and 25%, with differences under 50% off and 85% right in sign). RPBE met it. Trends between faces are barely tested. No measured case had a halogen, a precursor or a large ligand, or was on Mo or a silicide.", "In all 26 whole reactions that were checked against tabulated enthalpies (of metal halides, carbonyls and RuO₄), all four methods put the way from the gaseous precursor to the film too far uphill, by a mean 1.6 to 1.9 eV a molecule (47% to 57% of the mean size). Their spread doesn't show this error, and how it's shared among the steps is unknown.", "A random 162 steps were searched again on PET-MAD alone, about three times as hard and from another seed. In rev-vdW-DF2 its top was over 0.1 eV lower (about 14% of a typical barrier) in 24, and that much higher in 11. Only 10 of the lower ones were converged saddles that lead to the products, and those were at most 0.5 eV lower.", "As a test of the program alone, VASP made r²SCAN+rVV10 single points on the same structures for 1099 steps of smaller fragments without spin. Its barriers differed from our DFT code's by a mean 0.004 eV (0.6% of their mean size), and by at most 0.03."], "outcome": "The top is a saddle that was converged on DFT's forces, with a negative curvature along its mode. DFT relaxations from its two sides gave the structures before and after it. Those could stop at 0.05 eV/Å, so either may be a shelf and no true minimum.", "top_above_the_reactants_eV": {"rev-vdW-DF2": 1.71, "r²SCAN+rVV10": 1.63, "optB88-vdW": 1.86, "RPBE": 2.91, "range": "1.28 eV, 63% of their mean size (0.23 eV without RPBE)"}, "reaction_energy_eV": {"rev-vdW-DF2": 1.46, "r²SCAN+rVV10": 1.16, "optB88-vdW": 1.62, "RPBE": 2.59, "range": "1.43 eV, 84% of their mean size (0.46 eV without RPBE)", "signs": "agree"}, "rates": {"about": "By transition-state theory, at kT/h over the highest in free energy of the top and the two sides, with no tunnelling, diffusion or count of equivalent paths. Where two fragments meet, a constant is per site, and is to be multiplied by both coverages. The adsorbate's atoms vibrate harmonically on a rigid slab, with imaginary modes and those under 50 cm⁻¹ raised to that, which understates the entropy of what is loosely bound.", "°C": [200, 300, 400], "forward": {"rev-vdW-DF2_zero_point_change_to_the_top_eV": -0.1, "rev-vdW-DF2_prefactor_over_the_top_at_300_°C_per_s": "2.3e+11", "log10_rate_constant_per_s": {"rev-vdW-DF2": [-5.8, -2.8, -0.7], "r²SCAN+rVV10": [-5.0, -2.1, -0.1], "optB88-vdW": [-7.4, -4.1, -1.8], "RPBE": [-18.5, -13.3, -9.6], "range": [13.5, 11.2, 9.5], "range_without_RPBE": [2.4, 2.0, 1.7]}}, "backward": {"rev-vdW-DF2_zero_point_change_to_the_top_eV": -0.03, "rev-vdW-DF2_prefactor_over_the_top_at_300_°C_per_s": "1.1e+13", "log10_rate_constant_per_s": {"rev-vdW-DF2": [10.6, 11.1, 11.4], "r²SCAN+rVV10": [8.3, 9.2, 9.8], "optB88-vdW": [10.7, 11.2, 11.5], "RPBE": [9.9, 10.5, 10.9], "range": [2.4, 2.0, 1.7], "range_without_RPBE": [2.4, 2.0, 1.7]}}}, "in_rev-vdW-DF2": {"apart": {"Al(acac)*": "Al to 3 Ni", "Al*": "Al to 3 Ni", "acac*": "C to 1 Ni (×2); O to 2 Ni (×2); C to 2 Ni"}, "along_the_path": {"before": {"eV_against_the_top_on_the_structures_mesh": -1.27, "parting_Al1–O7_Å": 1.83, "bonded": "Al to 3 Ni; C to 1 Ni (×2); C to 2 Ni"}, "top": {"eV_against_the_top_on_the_structures_mesh": 0.0, "parting_Al1–O7_Å": 2.7, "bonded": "Al to 4 Ni; C to 1 Ni (×2); O to 2 Ni; C to 2 Ni; O to 1 Ni"}, "after": {"eV_against_the_top_on_the_structures_mesh": -0.14, "parting_Al1–O7_Å": 3.46, "bonded": "Al to 3 Ni; C to 1 Ni (×2); O to 2 Ni (×2); C to 2 Ni"}}, "at_the_top": {"bonds_to_the_slab_Å": {"Al1–Ni(s)": [2.34, 2.34, 2.71, 2.85], "C6–Ni(s)": [2.0], "O7–Ni(s)": [1.99, 2.21], "C8–Ni(s)": [2.22, 2.22], "C10–Ni(s)": [2.0], "O15–Ni(s)": [1.99]}, "own_bonds_Å": {"C2–C6": 1.51, "C6–O7": 1.35, "C6–C8": 1.46, "C8–C10": 1.46, "C10–C11": 1.51, "C10–O15": 1.35}, "bader_charge_e": -0.08, "bader_charges_e": {"Al1": 0.99, "C2": 0.02, "C6": 0.51, "O7": -1.08, "C8": -0.14, "C10": 0.51, "C11": 0.02, "O15": -1.08}, "work_function_eV": {"clean": 5.33, "with_it": 4.16}, "d_band_centre_of_the_bonded_atoms_when_clean_eV": -1.46, "moment_of_the_cell_μB": {"clean": 41.45, "with_it": 39.76}, "largest_move_of_a_slab_atom_Å": 0.15, "wavenumbers_cm-1": "102i 54 94 114 131 160 176 206 212 218 248 253 267 323 363 372 454 465 546 611 806 823 892 939 975 989 992 1092 1173 1217 1219 1339 1343 1367 1403 1405 1414 1417 2904 2904 2967 2968 3016 3017 3032", "structure_Å": "Al1 0.00 0.00 1.91; C2 -2.46 4.14 2.92; H3 -2.21 3.80 3.94; H4 -1.67 4.84 2.59; H5 -3.42 4.67 2.94; C6 -2.50 2.94 2.00; O7 -1.30 2.37 1.75; C8 -3.72 2.15 1.95; H9 -4.59 2.65 2.40; C10 -3.80 0.69 2.00; C11 -4.82 0.06 2.92; H12 -5.04 -0.97 2.60; H13 -4.40 0.02 3.94; H14 -5.76 0.63 2.94; O15 -2.70 -0.06 1.75; Ni(s) -0.56 -1.16 -0.05; Ni(s) -1.73 1.00 0.07; Ni(s) 1.87 -1.08 0.05; Ni(s) 0.72 1.06 -0.06; Ni(s) -3.11 3.22 0.11; Ni(s) -0.57 3.20 0.10; Ni(s) -4.35 1.08 0.11; Ni(s) -3.06 -1.11 0.10"}}, "run_times": ["a search for a fragment's poses with the learned potential PET-MAD (79 atoms): 730 s on 16 vCPUs (AMD EPYC).", "a search for a step's saddles with the learned potential PET-MAD (79 atoms): 2,873 s on 16 vCPUs (Intel Xeon).", "rev-vdW-DF2 search for a saddle and its ends in our DFT code, with the learned potential PET-MAD choosing the steps (79 atoms): 2,402 s on 16 vCPUs (Intel Xeon).", "rev-vdW-DF2 relaxation of a slab in our DFT code (64 atoms): 78 s on 16 vCPUs (AMD EPYC).", "rev-vdW-DF2 single point on a slab in our DFT code, with a search for lower electronic states, 3 runs (64 to 79 atoms): 145 to 234 s each on 16 vCPUs (AMD EPYC, Intel Xeon).", "r²SCAN+rVV10 single point on a slab in our DFT code, with a search for lower electronic states, 2 runs (64 to 79 atoms): 550 to 940 s each on 16 vCPUs (Intel Xeon).", "optB88-vdW single point on a slab in our DFT code, with a search for lower electronic states, 2 runs (64 to 79 atoms): 158 to 674 s each on 16 vCPUs (AMD EPYC, Intel Xeon).", "RPBE single point on a slab in our DFT code, with a search for lower electronic states, 2 runs (64 to 79 atoms): 316 to 545 s each on 16 vCPUs (Intel Xeon).", "searches for saddles and their ends with a learned potential, and not DFT (79 atoms): 19 s on one shared H100.", "rev-vdW-DF2 force constants of an adsorbate by finite differences in our DFT code, 3 runs (79 atoms): 550 to 1,889 s each on 16 vCPUs (AMD EPYC, Intel Xeon)."]}